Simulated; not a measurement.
{"formula": "SrSb2S4", "space_group": "P2_1/c", "property": "Mössbauer parameters", "of": {"nucleus": "121Sb"}, "method": {"name": "r²SCAN+rVV10", "program": "dft", "known_error": "In our tests its isomer shifts missed 16 measured ones by 0.5 mm/s on average, and its quadrupole couplings missed 83 measured ones of various elements, three of them Sb's, by 10% in the median."}, "notes": ["The parameters are for atoms at rest. Velocities are for the γ ray of 37.13 keV. The coupling is eQVzz, for the ground level's tabulated quadrupole moment Q of −543 mb (Stone, IAEA, INDC(NDS)-0833, 2021). A site's number counts its element's sites in the structure's order.", "The isomer shift is against InSb, from the density at the nucleus by a straight line that is fitted to the measured shifts of 16 sites. In our tests that line put InSb itself at +0.47 mm/s, and not at zero. How well it ranks similar crystals hasn't been tested.", "Spin–orbit coupling is left out, which can move the gradients at and beside Sb. In our tests it moved some heavy elements' by next to nothing, and Bi's in Bi₂Se₃ by over half.", "The remaining notes are on the crystal's structure and ground state.", "The gap in r²SCAN+rVV10 is typically 20 to 30% too narrow, by our tests."], "structure": {"cell": {"a": 8.779, "b": 8.041, "c": 20.27, "beta": 100.05}, "sites": [["Sr", "4e", 0.0096, 0.0387, 0.2944], ["Sr", "4e", 0.4872, 0.5456, 0.1964], ["Sb", "4e", 0.0743, 0.7054, 0.967], ["Sb", "4e", 0.1988, 0.5294, 0.6245], ["Sb", "4e", 0.3559, 0.1496, 0.5023], ["Sb", "4e", 0.349, -0.0019, 0.8843], ["S", "4e", 0.0022, 0.1617, 0.1556], ["S", "4e", 0.1298, 0.5019, 0.0762], ["S", "4e", 0.1581, 0.1438, 0.9719], ["S", "4e", 0.2434, 0.6842, 0.7309], ["S", "4e", 0.2715, 0.5438, 0.9069], ["S", "4e", 0.2675, 0.157, 0.7823], ["S", "4e", 0.4226, 0.16, 0.1567], ["S", "4e", 0.4585, 0.713, 0.5661]], "relaxed_in": "r²SCAN+rVV10", "starting_structure": "a guess, made by putting other elements into another crystal's structure, and relaxing or resizing it with learned potentials"}, "values": {"sites": {"Sb1": {"isomer_shift_mm_per_s": -6.39, "quadrupole_coupling_mm_per_s": 6.59, "Vzz_1e21_V_per_m2": -15.0, "asymmetry": 0.12, "Vzz_axis": "at 16° to its shortest bond (to S)"}, "Sb2": {"isomer_shift_mm_per_s": -4.67, "quadrupole_coupling_mm_per_s": 9.54, "Vzz_1e21_V_per_m2": -21.8, "asymmetry": 0.36, "Vzz_axis": "at 56° to its shortest bond (to S)"}, "Sb3": {"isomer_shift_mm_per_s": -4.87, "quadrupole_coupling_mm_per_s": 11.16, "Vzz_1e21_V_per_m2": -25.4, "asymmetry": 0.31, "Vzz_axis": "at 35° to its shortest bond (to S)"}, "Sb4": {"isomer_shift_mm_per_s": -5.32, "quadrupole_coupling_mm_per_s": 11.49, "Vzz_1e21_V_per_m2": -26.2, "asymmetry": 0.34, "Vzz_axis": "at 29° to its shortest bond (to S)"}}, "mean_isomer_shift_mm_per_s": -5.32}, "ground_state": {"method": "r²SCAN+rVV10", "program": "dft", "energy_above_hull_meV_per_atom": 0, "magnetic_order": "none"}, "notes_on_the_results": {"notes": ["By Löwdin's projections, Sb2's valence shell holds 1.79 s and 2.43 p electrons, of which the p orbital along the axis of Vzz holds 0.96 electrons, and the two across it 0.73 each on average; Sb3's valence shell holds 1.80 s and 2.45 p electrons, of which the p orbital along the axis of Vzz holds 0.95 electrons, and the two across it 0.75 each on average; Sb4's valence shell holds 1.82 s and 2.39 p electrons, of which the p orbital along the axis of Vzz holds 0.93 electrons, and the two across it 0.73 each on average. These counts move charge from anions to cations, so they compare only between sites with like neighbours, and to about 0.03 electron. In our tests such counts followed large changes of a gradient, but not always those of about 10%. In a few test crystals an s electron was worth about −19 mm/s of shift, and a p electron +1."]}, "run_times": {"this_property": ["r²SCAN+rVV10 single point with electric field gradients (56 atoms, 32 k-points): 68 s on 16 vCPUs (Intel Xeon).", "r²SCAN+rVV10 single point (56 atoms, 32 k-points): 1.8 min on 16 vCPUs (Intel Xeon).", "Together these used 47 vCPU-minutes."]}}